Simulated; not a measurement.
{"formula": "K2CuPd3F12", "space_group": "C2/m", "property": "relaxed structure and formation energy", "method": {"name": "r²SCAN+U (U = 3 eV on Cu)", "program": "dft", "known_error": "On oxides, oxysalts and halides of mono- and divalent Cu in our tests, each left out of the fit of its elements' energies, it missed measured formation enthalpies by 0.02 eV per atom on average. Its competing phases and elements may have used any of our builds. Put on one zero, their energies agreed within 0.13 meV per atom in nine of ten, but about one magnetic run in fifty ended in another state."}, "notes": ["DFT took every step of the relaxation. No distortion of lower symmetry was looked for, except any that an order of spins or orbitals brings, so the crystal may be unstable against one.", "The hull is built from a list of measured and predicted phases of these elements, in the same method. Most of those were relaxed by a learned potential and then loosely by DFT, which in a few left the potential's cell as it was.", "The energies of the metals with a U, and of O₂, F₂ and Cl₂, each have a shift that is fitted to measured formation enthalpies.", "A label such as Pd1 counts that element's sites, in the structure's order.", "The formation energy is relative to bcc K, Cu's fitted energy, fcc Pd (ferromagnetic in r²SCAN, unlike the real metal; the moments lower that metal by about 10 meV per Pd atom) and F₂'s fitted energy.", "Our list of phases has no other structure of this formula, so none was compared.", "Its gap is called direct or indirect in the zone of the magnetic cell, which is twice as large as the crystal's primitive cell and folds its bands.", "r²SCAN+U can choose the wrong magnetic order, or give one to a crystal that really has none.", "Where Cu is beyond divalent, the gap and the moments can be false: r²SCAN with a U gave both to LaCuO₃, whose films are paramagnetic metals (Wang et al., arXiv:2504.07369, 2025).", "With a U, an order of the d orbitals can distort a crystal far more than it really does."], "caution": "Some of these results are doubtful; see the notes after them.", "values": {"formation_energy_eV_per_atom": -1.903, "energy_above_hull_meV_per_atom": 61, "band_gap_eV": 0.41, "gap_is_direct": true, "least_direct_gap_eV": 0.41, "density_g_per_cm3": 3.83, "volume_Å3_per_atom": 16.59, "magnetic_order": "antiferromagnetic", "kind_of_order_is_decided_in_this_method": true, "net_moment_μB_per_formula_unit": 0.0, "dimensions_of_bonding": 3, "is_polar": false, "nearest_neighbours_Å": {"Cu–F": 1.89, "Pd–F": 1.92, "K–F": 2.73}, "neighbours": {"K": "7 F at 2.73 to 3.13 Å [2 more F at 3.72 Å]", "Cu": "6 F (4 at 1.89 and 2 at 2.32 Å) [CuF₆ octahedron, uneven bonds, angles 82 to 98°]", "Pd1": "6 F (2 at 1.92 and 4 at 1.94 Å) [PdF₆ octahedron]", "Pd2": "6 F (2 at 2.13, 2 at 2.14 and 2 at 2.15 Å) [PdF₆ octahedron, angles 78 to 102°]", "F1": "1 Pd at 1.92 Å, 1 Cu at 2.32 Å (Pd–F–Cu 137°) and 1 K at 3.05 Å", "F2": "2 Pd at 2.15 Å (118° apart) and 2 K at 2.84 and 2.91 Å", "F3": "2 Pd at 1.94 and 2.14 Å (137° apart) and 1 K at 3.13 Å", "F4": "1 Cu at 1.89 Å, 1 Pd at 2.13 Å (Cu–F–Pd 130°) and 1 K at 2.73 Å"}, "shortest_distances_of_other_pairs_Å": {"Cu–Pd": 3.65, "Pd–Pd": 3.69, "K–K": 3.75, "K–Pd": 3.77}, "lowest_mixture_of_other_formulas": [{"formula": "K2PdF6", "space_group": "P-3m1", "share_of_atoms": 0.5, "formation_energy_eV_per_atom": -2.349, "structure_is_from": "the Materials Project"}, {"formula": "PdF2", "space_group": "Pa-3", "share_of_atoms": 0.333, "formation_energy_eV_per_atom": -1.426, "structure_is_from": "the Materials Project"}, {"formula": "CuF2", "space_group": "P2_1/c", "share_of_atoms": 0.167, "formation_energy_eV_per_atom": -1.878, "structure_is_from": "the Materials Project"}], "energy_above_that_mixture_meV_per_atom": 61}, "structure": {"cell": {"a": 12.596, "b": 7.376, "c": 7.914, "beta": 125.67}, "sites": [["K", "4i", 0.3628, 0, 0.7159], ["Cu", "2a", 0, 0, 0], ["Pd", "2c", 0, 0, 0.5], ["Pd", "4e", 0.25, 0.25, 0], ["F", "4i", 0.0749, 0, 0.3467], ["F", "4i", 0.355, 0, 0.0669], ["F", "8j", 0.126, 0.1873, 0.6749], ["F", "8j", 0.1269, 0.1849, 0.0939]], "relaxed_in": "r²SCAN+U (U = 3 eV on Cu)", "before_relaxation": {"source": "a calculated one from the Alexandria database", "space_group": "R-3m", "cell": {"a": 7.602, "c": 18.609}, "sites": [["K", "6c", 0, 0, 0.3312], ["Cu", "3a", 0, 0, 0], ["Pd", "9d", 0.5, 0, 0.5], ["F", "18h", 0.1265, 0.8735, 0.9414], ["F", "18h", 0.1302, 0.8698, 0.2006]]}}, "notes_on_the_results": {"notes": ["The crystal's relaxation began in space group R-3m with 18 atoms in the primitive cell, and didn't keep that symmetry.", "Through its 6 F, Cu shares corners with 6 Pd. Through its 6 F, each Pd shares corners with 2 Cu and 4 Pd (Pd–F–Pd 118 to 137°). That count leaves out K.", "Started from a learned potential's guess instead, DFT relaxes the crystal into another form, which isn't clearly lower.", "The PdF₂ in the mixture lies 2 meV per atom below its usual form, which is in space group P4_2/mnm (COD 2310524).", "Occupations of the d shells' natural orbitals, out of 1 for each spin, with U = 3 eV on Cu: Cu, majority 1.00, 0.99 × 3, 0.98 and minority 1.00 × 2, 0.99, 0.98, 0.24.", "The electrons with a U may settle in several states, and this is the lowest that a search found in this cell. The orbitals with a U have less symmetry than the starting structure, and the atoms were free to follow.", "The crystal has moments on Pd, which has no U, and in our tests on such compounds the gap in r²SCAN+U was typically a third of HSE06's."]}, "run_times": {"relaxation_and_ground_state": ["The learned potential PET-MAD, first guess at the structure, which DFT may not use (18 atoms): 10 s on 4 vCPUs (Intel Xeon).", "r²SCAN+U single point, 4 runs (18 atoms, spin-polarised): from 42 s (3×3×3 k-mesh) to 58 s (4×4×4 k-mesh, light settings) on 4 vCPUs (Intel Xeon), summing to 3.3 min.", "r²SCAN+U single point, 2 runs (spin-polarised, light settings): 35 s (36 atoms, 32 k-points) and 44 s (18 atoms, 4×4×4 k-mesh) on 16 vCPUs (Intel Xeon).", "r²SCAN+U relaxation, 22 runs (spin-polarised): from 12 s (18 atoms, 5×5×5 k-mesh, 7 steps) to 6.7 min (18 atoms, 300 k-points, 10 steps) on 16 vCPUs, summing to 42 min.", "r²SCAN+U single point, 64 runs (spin-polarised): from 5 s (18 atoms, 5×5×5 k-mesh) to 2.2 min (36 atoms, 72 k-points) on 16 vCPUs, summing to 29 min.", "r²SCAN+U single point, 18 runs (18 atoms): from 14 s (3×3×3 k-mesh, spin-polarised) to 50 s (36 k-points, spin-polarised) on 4 vCPUs (Intel Xeon), summing to 9.7 min.", "r²SCAN+U search for the lowest filling of the orbitals, 5 runs (spin-polarised, light settings): from 35 s (36 atoms, 4 k-points) to 4.2 min (18 atoms, 2×2×2 k-mesh) on 4 vCPUs (Intel Xeon), summing to 8.9 min.", "r²SCAN+U relaxation (18 atoms, 5×5×5 k-mesh, spin-polarised, 31 steps): 30 min on 16 vCPUs (Intel Xeon).", "r²SCAN+U single point with band energies, 2 runs (36 atoms, 72 k-points, spin-polarised): 32 s (bands at 33 k-points) and 3.1 min (bands at 79 k-points) on 16 vCPUs.", "Together these used 30 vCPU-hours."]}}